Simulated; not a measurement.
{"formula": "Sn4BiSb2", "space_group": "R-3m", "property": "Mössbauer parameters", "of": {"nucleus": "119Sn"}, "method": {"name": "r²SCAN+rVV10", "program": "dft", "known_error": "In our tests its isomer shifts missed 27 measured ones by 0.12 mm/s on average, and its splittings were typically a quarter off, and too large for tin(II)."}, "notes": ["The parameters are for atoms at rest. Velocities are for the γ ray of 23.87 keV. The splitting has the sign of eQVzz, for the excited level's tabulated quadrupole moment Q of −132 mb (Stone, IAEA, INDC(NDS)-0833, 2021). A site's number counts its element's sites in the structure's order.", "The isomer shift is against CaSnO₃ or SnO₂, from the density at the nucleus by a straight line that is fitted to the measured shifts of 27 sites. How well it ranks similar crystals hasn't been tested.", "Spin–orbit coupling is left out, which can move the gradients at and beside Sn, Bi and Sb. In our tests it moved some heavy elements' by next to nothing, and Bi's in Bi₂Se₃ by over half."], "caution": "Some of these results are doubtful; see the notes after them.", "values": {"sites": {"Sn1": {"isomer_shift_mm_per_s": 2.57, "quadrupole_splitting_mm_per_s": 0.27, "Vzz_1e21_V_per_m2": -3.2, "asymmetry": 0, "Vzz_axis": "along c"}, "Sn2": {"isomer_shift_mm_per_s": 2.82, "quadrupole_splitting_mm_per_s": -0.03}}, "mean_isomer_shift_mm_per_s": 2.69}, "structure": {"cell": {"a": 4.36, "c": 37.754}, "sites": [["Sn", "6c", 0, 0, 0.14], ["Sn", "6c", 0, 0, 0.2849], ["Bi", "3a", 0, 0, 0], ["Sb", "6c", 0, 0, 0.4313]], "relaxed_in": "r²SCAN+rVV10", "starting_structure": "a calculated one from the Open Quantum Materials Database"}, "ground_state": {"method": "r²SCAN+rVV10", "program": "dft", "energy_above_hull_meV_per_atom": 36, "magnetic_order": "none"}, "notes_on_the_results": {"notes": ["At Sn2, a coarser mesh of k-points changes the quadrupole splitting by 0.01 mm/s.", "So its gradient, in 10²¹ V/m², isn't given as a value: Vzz = +0.35 along c and η = 0.", "By Löwdin's projections, Sn1's valence shell holds 1.60 s and 2.37 p electrons, of which the p orbital along the axis of Vzz holds 0.82 electrons, and the two across it 0.78 each on average; Sn2's valence shell holds 1.69 s and 2.24 p electrons, of which the p orbital along the axis of Vzz holds 0.74 electrons, and the two across it 0.75 each on average. These counts move charge from anions to cations, so they compare only between sites with like neighbours, and to about 0.03 electron. In our tests an imbalance of under 0.2 electron followed the gradient poorly. In a few test crystals an s electron was worth about +3.6 mm/s of shift, and a p electron −0.4."]}, "run_times": {"this_property": ["r²SCAN+rVV10 single point with electric field gradients, 2 runs (7 atoms): 9 s (2,000 k-points) and 11 s (1,024 k-points) on 16 vCPUs (AMD EPYC).", "r²SCAN+rVV10 single point (7 atoms, 432 k-points): 20 s on 4 vCPUs (AMD EPYC).", "Together these used 6.7 vCPU-minutes."]}}